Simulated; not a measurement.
{"formula": "La2Pd3CuZn4", "space_group": "P-4m2", "property": "plasma frequency and Fermi velocity", "method": {"name": "r²SCAN", "program": "The DFT code and BoltzTraP2 26.3.1", "known_error": "In our tests on 28 metals, its plasma frequencies missed the measured ones by 13% in the median and were mostly too high, most of all in the magnets Fe and FeSn, at 1.7 and 2.6 times the measured."}, "notes": ["BoltzTraP2 interpolated the bands from 126 irreducible k-points. The sums over the Fermi surface are at 300 K, without spin–orbit coupling. The plasma frequency is Drude's, unscreened. All electrons are taken to have one mean free path λ, which isn't calculated. Correlations that make electrons heavier are left out."], "values": {"plasma_frequency_eV": 4.68, "rms_fermi_velocity_1e5_m_per_s": 5.46, "resistivity_times_mean_free_path_1e-16_ohm_m2": 13.1, "lowest_plasma_frequency_eV": 3.89, "highest_plasma_frequency_eV": 5.03, "resistivity_times_mean_free_path_along_best_axis_1e-16_ohm_m2": 11.2, "resistivity_times_mean_free_path_along_worst_axis_1e-16_ohm_m2": 19.8}, "structure": {"cell": {"a": 4.325, "c": 10.228}, "sites": [["La", "2g", 0, 0.5, 0.2417], ["Pd", "1a", 0, 0, 0], ["Pd", "2g", 0, 0.5, 0.6328], ["Cu", "1b", 0.5, 0.5, 0], ["Zn", "1c", 0.5, 0.5, 0.5], ["Zn", "1d", 0, 0, 0.5], ["Zn", "2g", 0, 0.5, 0.8791]], "relaxed_in": "r²SCAN", "starting_structure": "a calculated one from the Alexandria database"}, "ground_state": {"method": "r²SCAN", "program": "dft", "energy_above_hull_meV_per_atom": 43, "magnetic_order": "none"}, "notes_on_the_results": {"notes": ["The plasma frequency is 5.03 eV in the ab plane and 3.89 along c, with a root mean square of 4.68. On their own k-mesh, these sums have 0.54 states per eV and atom at the Fermi level.", "The resistivity times λ is 11.2 × 10⁻¹⁶ Ω m² in the ab plane and 19.8 along c, with a harmonic mean of 13.1."]}, "run_times": {"this_property": ["r²SCAN single point with band energies (10 atoms, 256 k-points, bands at 50 k-points): 28 s on 4 vCPUs (AMD EPYC).", "r²SCAN single point with band energies, 2 runs (10 atoms, 256 k-points): 15 s (bands at 126 k-points) and 39 s (bands at 320 k-points) on 16 vCPUs (AMD EPYC).", "BoltzTraP2, band interpolation and Boltzmann transport, 2 runs (10 atoms, 10 bands): 7 s (50 irreducible k-points) and 7 s (126 irreducible k-points) on 4 vCPUs (AMD EPYC).", "Together these used 17 vCPU-minutes."]}}